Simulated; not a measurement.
{"formula": "CrMn3N", "space_group": "Pmn2_1", "property": "plasma frequency and Fermi velocity", "method": {"name": "r²SCAN", "program": "The DFT code and BoltzTraP2 26.3.1", "known_error": "In our tests on 28 metals, its plasma frequencies missed the measured ones by 13% in the median and were mostly too high, most of all in the magnets Fe and FeSn, at 1.7 and 2.6 times the measured."}, "notes": ["BoltzTraP2 interpolated the bands from 280 irreducible k-points. The sums over the Fermi surface are at 300 K, without spin–orbit coupling. The plasma frequency is Drude's, unscreened. All electrons are taken to have one mean free path λ, which isn't calculated. Correlations that make electrons heavier are left out.", "These are the figures of the magnetic order that is given, and can change much with that order.", "The remaining notes are on the crystal's structure and ground state.", "A non-collinear magnetic order, of which none was calculated, may be lower.", "r²SCAN can give a metal moments that are too large, or that the real one lacks, and can choose the wrong order.", "r²SCAN's large moments on Mn made several metals' volumes over 5% too large in our tests."], "structure": {"cell": {"a": 5.724, "b": 4.784, "c": 4.531}, "sites": [["Cr", "2a", 0, 0.1777, 0], ["Mn", "2a", 0, 0.8242, 0.4797], ["Mn", "4b", 0.2504, 0.6905, 0.9772], ["N", "2a", 0, 0.496, 0.7304]], "relaxed_in": "r²SCAN", "starting_structure": "a calculated one from the Alexandria database"}, "values": {"plasma_frequency_eV": 2.74, "rms_fermi_velocity_1e5_m_per_s": 2.49, "resistivity_times_mean_free_path_1e-16_ohm_m2": 18.4, "lowest_plasma_frequency_eV": 2.24, "highest_plasma_frequency_eV": 3.19, "resistivity_times_mean_free_path_along_best_axis_1e-16_ohm_m2": 14.4, "resistivity_times_mean_free_path_along_worst_axis_1e-16_ohm_m2": 27.3, "spin_polarisation_of_current_percent": 16}, "ground_state": {"method": "r²SCAN", "program": "dft", "energy_above_hull_meV_per_atom": 92, "magnetic_order": "ferrimagnetic", "kind_of_order_is_decided_in_this_method": false}, "notes_on_the_results": {"notes": ["The plasma frequency is 3.19 eV along c, 2.70 along a and 2.24 along b, with a root mean square of 2.74.", "The resistivity times λ is 14.4 × 10⁻¹⁶ Ω m² along c, 17.5 along a and 27.3 along b, with a harmonic mean of 18.4.", "The mean plasma frequency is 2.08 eV for the majority spin and 1.78 eV for the minority spin, which add in squares. In these sums the two spins have 0.36 and 0.21 states per eV and atom, with root-mean-square velocities of 2.39 and 2.66 × 10⁵ m/s. With one relaxation time, the current's spin polarisation is 16%, in favour of the majority spin.", "The remaining notes are on the crystal's structure and ground state.", "Against the structure on which the magnetic orders were first compared, the lowest one's relaxation shifts atoms by up to 0.09 Å."]}, "run_times": {"this_property": ["r²SCAN single point with band energies, 3 runs (10 atoms, 756 k-points, spin-polarised): from 25 s (bands at 280 k-points) to 51 s (bands at 320 k-points) on 16 vCPUs (AMD EPYC), summing to 1.7 min.", "BoltzTraP2, band interpolation and Boltzmann transport, 2 runs (10 atoms): 5 s (11 bands, 112 irreducible k-points) and 5 s (12 bands, 280 irreducible k-points) on 4 vCPUs (AMD EPYC).", "Together these used 28 vCPU-minutes."]}}